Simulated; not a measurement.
{"material": "amorphous Si₅₃Al₄₇ oxynitride with 37% N", "nominal_atomic_percent": {"Al": 18.88, "N": 22.14, "O": 37.69, "Si": 21.29}, "how_its_cells_were_made": "The learned potential PET-MAD-S 1.6 cooled 6 melts of about 100 atoms (starting temperature 3700 to 4300 K) at 81 to 95 K/ps, with its pressure corrected to DFT's, to 45% of their starting temperature, and then to 300 K in a few ps. VASP, in r²SCAN+rVV10 without spin, then relaxed each glass's atoms and volume at 0 K. Springs kept the hot anions from pairing. So fast a quench leaves more disorder than a real glass has, and the composition may really crystallise or unmix.", "cell": "Number 4 of 6. One cell's values scatter about the glass's.", "atoms_in_the_cell": {"Al": 18, "N": 22, "O": 38, "Si": 22}, "structure": {"method": "A learned potential's quench, last relaxed in r²SCAN+rVV10 by our DFT code.", "cubic_cell_side_angstrom": 10.455, "positions_angstrom": {"Al": [[8.47, 1.58, 3.04], [2.83, 3.74, 7.41], [6.22, 7.53, 2.19], [9.76, 10.34, 9.62], [3.51, 6.56, 3.93], [1.05, 5.8, 2.65], [8.92, 10.04, 6.62], [3.61, 6.49, 0.68], [3.51, 1.18, 3.02], [4.76, 9.85, 1.03], [2.45, 8.67, 6.5], [6.15, 6.08, 4.96], [6.54, 5.06, 0.32], [5.25, 2.36, 7.41], [8.96, 5.26, 4.74], [0.72, 2.46, 2.62], [1.17, 5.16, 5.69], [4.06, 3.54, 4.59]], "N": [[2.88, 7.23, 2.26], [0.08, 1.3, 3.87], [5.44, 7.55, 3.86], [0.46, 8.83, 9.27], [9.75, 9.22, 5.05], [8.0, 7.54, 1.85], [8.79, 10.26, 2.62], [2.73, 2.47, 10.25], [2.68, 9.84, 0.5], [0.14, 6.68, 1.26], [2.31, 7.3, 10.1], [3.11, 4.87, 0.1], [9.02, 8.3, 7.27], [8.37, 2.12, 4.94], [0.26, 3.94, 10.19], [1.5, 4.04, 2.21], [3.77, 9.73, 2.96], [8.26, 4.89, 0.95], [5.52, 3.5, 0.47], [4.46, 3.91, 8.32], [7.11, 2.72, 7.38], [10.25, 6.31, 8.92]], "O": [[10.05, 6.24, 5.78], [2.81, 4.23, 5.73], [1.3, 7.54, 7.02], [4.73, 1.09, 1.33], [8.41, 9.7, 0.02], [2.01, 1.34, 2.04], [7.31, 10.32, 6.21], [5.64, 5.76, 6.58], [6.31, 9.31, 1.74], [1.32, 4.63, 7.58], [2.9, 1.84, 4.6], [7.89, 6.88, 4.98], [2.05, 10.23, 6.05], [6.66, 5.38, 9.08], [0.67, 1.93, 6.33], [5.43, 2.81, 5.59], [5.65, 8.6, 7.38], [3.38, 8.0, 5.17], [4.65, 5.19, 4.16], [9.61, 5.63, 3.17], [5.0, 8.84, 10.07], [0.53, 0.91, 10.34], [10.34, 3.95, 5.0], [4.96, 10.08, 5.32], [4.46, 6.67, 8.68], [1.79, 6.02, 4.26], [5.43, 6.36, 1.07], [9.54, 2.61, 1.86], [7.34, 4.51, 4.96], [5.26, 0.67, 7.77], [9.45, 3.68, 7.85], [3.2, 9.0, 8.22], [9.15, 0.82, 8.09], [6.96, 2.16, 2.43], [0.98, 9.27, 2.83], [3.1, 2.02, 7.18], [8.39, 2.53, 9.93], [4.46, 2.73, 3.01]], "Si": [[4.71, 8.26, 8.62], [0.66, 7.05, 10.21], [4.07, 3.58, 10.05], [7.12, 3.01, 5.7], [2.03, 1.03, 0.41], [2.18, 8.86, 9.6], [5.41, 5.43, 8.1], [8.47, 2.42, 8.3], [4.54, 8.9, 4.3], [2.18, 1.35, 6.01], [10.04, 2.31, 5.16], [5.56, 2.45, 1.77], [9.02, 6.23, 1.72], [9.16, 7.72, 5.65], [8.01, 9.24, 1.52], [1.81, 3.9, 0.55], [0.05, 4.64, 8.65], [2.42, 8.88, 2.21], [10.16, 10.03, 3.6], [9.19, 3.52, 0.53], [10.42, 7.71, 7.95], [5.85, 10.08, 6.71]]}}, "density": {"method": "The volume that VASP's r²SCAN+rVV10 gave after the learned potential's quench.", "known_error": "It was 4% from the measured density (root mean square) in 45 oxide glasses and dense films.", "g_per_cm3": 2.93}, "thermal_conductivity": {"method": "Calculated by the harmonic theory of Allen and Feldman, in r²SCAN+rVV10 without spin, by our plane-wave PAW DFT code. That relaxed the cell's atoms again at its volume, to 0.003 eV/Å, and found its force constants by perturbation theory, at 500 eV and Γ. They were interpolated to 4×4×4 wavevectors, with the long-ranged forces of the Born charges. A mode's diffusivity sums its couplings to the others by the heat flux, and we gave that sum's delta function a Gaussian's standard deviation of 1.6 meV, which is four spacings of the lower half of the modes. The modes have Bose–Einstein statistics, and the structure is frozen at every temperature. Anharmonicity, the long free paths of sound waves, any electrons' heat and a film's interfaces are left out.", "known_error": "It usually reads low, and it failed its check on films. For about 55 bulk oxide glasses at room temperature, it gave a median 0.8 of the measured value, and 0.65 to 1.1 for eight in ten. About a quarter of those were measured as diffusivities, which we multiplied by our own heat capacities. For 19 oxide and nitride films the median was 0.8 too, but that range was 0.5 to 1.6, and it predicted the changes between one laboratory's films no better than assuming none. In–Zn and In–Ga–Zn oxides read 0.45 to 0.75, and no oxide of Hf or Zr could be checked. Other temperatures are nearly unchecked, and the cold values can be much lower still, as Si₃N₄'s was at 100 K.", "cautions": ["Some of these results are doubtful; see the notes after them."], "at_300_k_w_per_m_k": 1.29, "along_x_y_and_z_at_300_k_w_per_m_k": [1.35, 1.33, 1.2], "by_temperature_w_per_m_k": {"100 K": 0.505, "150 K": 0.795, "200 K": 1.01, "250 K": 1.17, "300 K": 1.29, "400 K": 1.45, "500 K": 1.54, "600 K": 1.6}, "notes_on_the_results": {"cautions": ["In this cell, halving or doubling the Gaussian changes the value at 100 K by 12%."]}}, "dielectric_response": {"method": "Perturbation theory in r²SCAN+rVV10 by our DFT code, on a shifted 2×2×2 mesh, with the ions' part from the harmonic modes at Γ. One soft mode can dominate that part in a cell.", "known_error": "These weren't themselves checked against measurements. In 356 oxide cells both constants were a median 2% above those of a method in VASP, whose static constant erred by about 25% against measured oxides. That one was 1.6 to 1.8 times too high for five of nine films with much La or Zr, and only 0.4 to 0.6 of the four highest measured constants, those of Nb₂O₅, SrTa₂O₆, LaLuO₃ and a bismuth borate.", "electronic_dielectric_constant": 3.11, "static_dielectric_constant": 7.37, "mean_born_charges_e": {"Al": 2.85, "N": -2.19, "O": -1.89, "Si": 3.13}}, "run_times": ["r²SCAN+rVV10 relaxation, perturbation theory with a field and Allen–Feldman sums in our DFT code (100 atoms): 352 s on 16 vCPUs (AMD EPYC)."]}